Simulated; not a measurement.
{"formula": "ScMg2Co", "space_group": "P4mm", "property": "electric field gradients and quadrupole couplings", "method": {"name": "r²SCAN", "program": "dft", "known_error": "In our tests on 74 crystals, none a known magnet or with a U, 83 quadrupole couplings lay typically 10% from the measured ones, but small ones can be far off, and in four salts with nearly degenerate d orbitals Fe's Mössbauer splittings were mostly 1.6 to 3 times too large."}, "notes": ["The gradients are for atoms at rest. Vzz is the tensor's principal value of largest size. A coupling is the size of eQVzz/h, for the isotope's tabulated quadrupole moment Q (Stone, IAEA, INDC(NDS)-0833, 2021). A site's number counts its element's sites in the structure's order.", "The gradients are those of the magnetic state, whose order, uneven filling of the orbitals or slight distortion can give a site a gradient or an asymmetry that the structure's symmetry forbids. Where it makes a site's atoms differ, the largest is given. An NQR line leaves out the hyperfine field of that order, which would split it.", "The remaining notes are on the crystal's structure and ground state.", "r²SCAN puts the magnetic metals Cr, Fe and Co too low in energy beside many of their compounds, so one that has been made can seem unstable, most of all where that element is among its competing phases.", "r²SCAN can give a metal moments that are too large, or that the real one lacks, and can choose the wrong order."], "caution": "Some of these results are doubtful; see the notes after them.", "values": {"sites": {"Sc": {"Vzz_1e21_V_per_m2": 1.27, "asymmetry": 0.0, "Vzz_axis": "along c (towards a neighbouring Mg)", "isotope": "45Sc", "quadrupole_coupling_size_MHz": 6.77, "highest_NQR_line_MHz": 1.45}, "Mg1": {"Vzz_1e21_V_per_m2": 0.23, "asymmetry": 0.0, "isotope": "25Mg", "quadrupole_coupling_size_MHz": 1.1, "highest_NQR_line_MHz": 0.331}, "Mg2": {"Vzz_1e21_V_per_m2": -0.29, "asymmetry": 0.0, "isotope": "25Mg", "quadrupole_coupling_size_MHz": 1.42, "highest_NQR_line_MHz": 0.425}, "Co": {"Vzz_1e21_V_per_m2": 2.74, "asymmetry": 0.0, "isotope": "59Co", "quadrupole_coupling_size_MHz": 27.8, "highest_NQR_line_MHz": 5.95}}}, "structure": {"cell": {"a": 3.164, "c": 7.632}, "sites": [["Sc", "1a", 0, 0, 0], ["Mg", "1a", 0, 0, 0.3884], ["Mg", "1b", 0.5, 0.5, 0.6817], ["Co", "1b", 0.5, 0.5, 0.1855]], "relaxed_in": "r²SCAN", "starting_structure": "a calculated one from the Alexandria database"}, "ground_state": {"method": "r²SCAN", "program": "dft", "energy_above_hull_meV_per_atom": 76, "magnetic_order": "ferromagnetic"}, "notes_on_the_results": {"notes": ["At Mg1, Mg2 and Co, a coarser mesh of k-points may change the gradient by up to a quarter, or by 0.04 × 10²¹ V/m² where it is small."]}, "run_times": {"this_property": ["r²SCAN single point with electric field gradients, 2 runs (4 atoms, spin-polarised): 68 s (5,054 k-points) and 2.1 min (12,960 k-points) on 16 vCPUs (Intel Xeon)."]}}